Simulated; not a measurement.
{"title": "A matched pair for the selective deposition of Ru: Ru(tmm)(CO)₃, with SiMe₂(NMe₂)₂ as the inhibitor, on oxidised Co and on SiOCH", "precursor": "Ru(tmm)(CO)₃ [tricarbonyl(trimethylenemethane)ruthenium]", "inhibitor": "SiMe₂(NMe₂)₂ [bis(dimethylamino)dimethylsilane]", "co-reactant": "H₂ [hydrogen]", "series": ["Selective deposition: Ru(tmm)(CO)₃ [tricarbonyl(trimethylenemethane)ruthenium], after SiMe₂(NMe₂)₂ [bis(dimethylamino)dimethylsilane], on two surfaces. The first is each member in turn, and the second is methylated amorphous SiO₂ (a model of SiOCH), with 2.8 Si–CH₃ and 1.4 OH per nm²"], "method": "Plane-wave PAW DFT, on periodic slabs. Learned potentials quenched any glass and proposed the poses and paths, and r²SCAN+rVV10 refined the lowest, so it gives the structures, bond lengths and charges. The other functionals' energies are single points on those structures, with hybrids only where the slab has a gap. A lower pose or path may exist, and only a few sorts of first reaction were searched. On a layer those were up to three sorts at what is left of the surface, and one attack on the inhibitor.", "known_errors": "Such calculations failed our test of whether they predict a measured selectivity. A kinetic rule, which we fixed beforehand, turned their energies into a call of growth on one surface, on the other, or with no selectivity. It was right for 22 of 50 published cases (44%), where always saying “no selectivity” is right for 25. Of the 25 selective cases it got 6 and had 3 backwards, and it called 9 of the other 25 selective. Where all the functionals agreed it was right for 19 of 38. On 24 further cases it got 11, as does that same guess. This tests the slabs, the energies and that rule together, and says nothing of any one energy's accuracy. The simpler comparisons of rates that are given here weren't tested themselves, and neither they nor the methods' agreement should be read as a forecast of whether or where a film grows. Each surface is one small, ideal patch, which is taken to stay as it is. A rate is that of the most reactive site that was found, however scarce, so a face with few such sites can seem as reactive as one with many. Steps, grain boundaries, dirt, later reactions, the precursor's decomposition in the gas and the growth of nuclei are left out, so a ratio of first steps' rates isn't a film's selectivity. This method's transition states missed our check against measurements: r²SCAN+rVV10 put 18 of 19, mostly of small molecules on silicon and metals, lower against the gas than experiments do, and was off by 0.38 eV on average (76% of their mean size, or 3.7 decades in a rate at 250 °C), and rev-vdW-DF2 by 0.30 eV (59%). A second check judged r²SCAN+rVV10's mean errors by pass marks that we fixed beforehand. Its measurements are mostly of small molecules, and its desorptions mostly of weakly bound ones, near 200 K. The 55 free-energy barriers to desorption from metals were 22% off, mostly too high, which passes, but is no better than guessing one value for all (rev-vdW-DF2 was 30% off, mostly too low, and misses). Without Au and Ag r²SCAN+rVV10's error is 32%, which would miss. The 31 on bare oxides and graphite were 18% off, which passes (rev-vdW-DF2 was 29% off, and misses). The 20 prefactors of desorption were 1.5 decades off, mostly too high, which only just passes, but is no better than guessing one value for all. The 16 free-energy barriers to a first reaction on metals were 26% off, mostly too low, which misses (rev-vdW-DF2 was 26% off, mostly too low, and misses). The 14 free-energy barriers to a layer's decomposition on metals were 51% off, mostly too high, which misses, and is no better than guessing one value for all (rev-vdW-DF2 was 50% off, and misses). The worst was four times too high, in a perfect layer that left its fragments no free site, and 3 more layers gave no value. The 10 chances that a precursor reacts at a collision were 4.2 decades off, too high in 8, which misses, and is no better than guessing one value for all (rev-vdW-DF2 was 4.0 decades off, too high in 8, and misses). About half of those references are our estimates from the dose that saturates a face, whereas the calculation is for its best site. The 12 chances that H₂ or CH₄ reacts at a collision with a metal were 1.6 decades off, too high in 12, which passes (rev-vdW-DF2 was 1.0 decades off, too high in 10, and passes). The 43 full layers' densities were 27% off, which misses. On metals the outcome was right for 42 of 43 molecules that react on heating, and 18 of 27 that leave whole, which misses. Another 5 of its slowest cases hadn't ended. No rate was checked for a precursor of Mo, Ru or Hf, on a native oxide, or for any precursor on a layer. On the cobalt oxide, rev-vdW-DF2 and optB88-vdW nearly close the slab's gap (to 0.1 and 0.2 eV, against 0.9 in r²SCAN+rVV10 and 2.6 in HSE06-D3(BJ)), so their values there deserve less trust. For two layers' loss by heat they put the products 0.4 to 1.1 eV (18 to 36%) below r²SCAN+rVV10's, where HSE06-D3(BJ) put them 0.3 eV above. The SiOCH slab may not be in its lowest form. ", "definitions": "Energies are electronic ones, in eV, with no zero-point term. A binding energy, a top and a reaction energy count from the surface and the molecule apart, and are negative where they lie lower. A reaction's top is its highest saddle, or what stands in for one, and its products may lie higher still. Its barrier is that top above the whole molecule's bound state, as it's given. No barrier was searched between that state and the gas or a path's start, so the desorption barrier is taken as the binding's size. A reaction's values are those of the site where its path was followed, and its product may lie lower at another. A table of the fastest reaction's rates takes each method's own fastest at each temperature. But on a layer each reaction's way in from the gas was followed too, and gives the top where it's the harder step. A layer's loss counts from the intact layer, with any co-reactant apart. It's that of one of the better-held molecules, so a weaker one may go sooner, and the last ones later. A method that has no value for it is given r²SCAN+rVV10's in the fates. Those and the uptakes are a freshly dosed layer's, before any co-reactant. A star marks what is bound to the surface, and ·H a molecule or ligand that has taken up a hydrogen.", "rates": {"about": "Rates are by transition-state theory, from each named method's energies on r²SCAN+rVV10's structures, with a value for each temperature. The spread is the range of the methods' logarithms. rev-vdW-DF2 and optB88-vdW are close kin, so their agreement shows little. Gases are ideal, with their translation, rigid rotation, symmetry number and spin. Calculated vibrations are r²SCAN+rVV10's harmonic ones, of the whole molecule and of the surface's light atoms that it engages. A small imaginary one counts as real, and any under 50 cm⁻¹ is raised to that. Vibrations from the clean face are r²SCAN+rVV10's harmonic ones for the same sort of state without the inhibitor, so they leave out any entropy that crowding takes. Estimated vibrations come from a rule of ours, which turns a gas's rigid motions into soft vibrations and is fitted to calculated ones, so their prefactors are only typical ones. On 919 calculated states, most of them outside that fit, it misses the free energy's thermal part by 12% on average (about 13-fold in a rate at 280 °C), and by far more with bulky ligands, so it's shifted to match a like calculated state where there is one. For a bulky precursor that is bonded or reacting on an insulator's layer, that shift instead comes from fits of ours to how tightly its structure is held, made on about 4,000 calculated states. With each face left out in turn, they miss those states' thermal part by 5% on average (about threefold in a rate at 250 °C). They're less sure in the most crowded states, and at a top that is no saddle. Every site is taken to cover 0.2 nm², to match the calculated one, to ignore its neighbours and to trap each molecule that strikes it while it's empty. Desorption follows from that by detailed balance. “At once” marks a constant over kT/h, about 10¹³ s⁻¹, where this theory fails and no spread is given. A reaction's rate is how fast an unreacted site is converted for good, if that were its only reaction. A product can fall back until its by-product leaves, or until a further step uses it up, which is assumed to take a second. Only the time that a site spends unreacted is counted, so a rate can exceed that step's. A layer's group that leaves as a molecule counts as lost only once it's in the gas. The rate includes the wait for a molecule, so it can't exceed the collisions, and methods that all reach that limit may still differ on the barrier. Tunnelling, other conformers and a weakly bound molecule's free gliding are left out, so the spread isn't the whole error. These are single steps on an ideal face, and not rates of growth.", "celsius": [150, 250, 350], "pressures_Pa": {"inhibitor": 100, "co-reactant": 100}}, "surfaces": {"oxidised Co": {"is": "wurtzite CoO(0001) with 5.7 bridging OH per nm² (a model of cobalt's native oxide)", "note": "A real native oxide is disordered, has the metal beneath it, and is closer to Co(OH)₂ and rock-salt CoO, whose Co has six bonds. Wurtzite stands in for those because a rock-salt slab had several orbital states within about 0.1 eV, between which repeated runs differed. No Hubbard U is applied to Co.", "slab's_band_edges_from_the_vacuum_eV": {"r²SCAN+rVV10": {"highest_filled": -4.19, "lowest_empty": -3.25}, "HSE06-D3(BJ)": {"highest_filled": -5.26, "lowest_empty": -2.65}}}, "SiOCH": {"is": "methylated amorphous SiO₂ (a model of SiOCH), with 2.8 Si–CH₃ and 1.4 OH per nm²", "note": "This is one patch of 1.5 nm² of one glass, whose sites differ from each other and from other patches'. It has strained small rings, and hollows about 5 Å deep. Its methyls are all on top, where a real low-k film also has them inside, and often pores.", "slab's_band_edges_from_the_vacuum_eV": {"r²SCAN+rVV10": {"highest_filled": -7.73, "lowest_empty": -1.43}, "HSE06-D3(BJ)": {"highest_filled": -8.57, "lowest_empty": -1.24}}}}, "precursor_on_the_clean_surfaces": {"oxidised Co": {"cell": "1.40 nm², 120 atoms before the gas, 1×1 k-points and 540 eV", "whole_molecule": {"held_by": "no bond or hydrogen bond, going by distances", "shortest_distances_Å": {"its H to the face's Co": 2.53}, "bader_charge_of_the_bound_molecule_e": -0.04, "binding_energy_eV": {"r²SCAN+rVV10": -0.68, "rev-vdW-DF2": -0.44, "optB88-vdW": -0.66, "HSE06-D3(BJ)": -0.67, "spread": "0.24 eV (35%)"}, "vibrations": "calculated", "desorption": {"log10_prefactor_per_second_at_250_C": 17.1, "log10_rate_constant_per_second": {"r²SCAN+rVV10": [10.3, 11.6, 12.4], "rev-vdW-DF2": ["at once", "at once", "at once"], "optB88-vdW": [10.5, 11.7, 12.6], "HSE06-D3(BJ)": [10.3, 11.6, 12.5]}}}, "fastest_reaction_by_r²SCAN+rVV10_at_250_C": {"equation": "Ru(tmm)(CO)₃ → C₇H₅O₃Ru* + H*, by C–H scission, and then H₂O leaves to the gas, taking the face's OH with it", "sort": "scission of one of its C–H bonds", "lengths_at_its_top_Å": {"C–H, parting": 1.42, "H–O, forming": 1.23, "C–Co, forming": 2.12}, "barrier_eV": {"r²SCAN+rVV10": 0.91, "rev-vdW-DF2": 0.77, "optB88-vdW": 0.86, "HSE06-D3(BJ)": 0.93, "spread": "0.16 eV (18%)"}, "top_eV": {"r²SCAN+rVV10": 0.23, "rev-vdW-DF2": 0.33, "optB88-vdW": 0.2, "HSE06-D3(BJ)": 0.26, "spread": "0.13 eV (57%)"}, "desorption_barrier_of_the_by_product_eV": {"r²SCAN+rVV10": 1.34, "rev-vdW-DF2": 1.1, "optB88-vdW": 1.15, "HSE06-D3(BJ)": 1.38, "spread": "0.28 eV (21%)"}, "vibrations": "calculated and estimated", "log10_prefactor_per_second_at_250_C": 12.5}, "other_reactions": [{"equation": "O–H* + Ru(tmm)(CO)₃ → O–Ru(CO)₃(tmm·H)*"}, {"equation": "Ru(tmm)(CO)₃ → Ru(tmm)(CO)₂* + CO"}]}, "SiOCH": {"cell": "1.45 nm², 109 atoms before the gas, 1×1 k-points and 540 eV", "whole_molecule": {"held_by": "1 hydrogen bond between its O and the face's H", "shortest_distances_Å": {"its O to the face's H": 2.1}, "bader_charge_of_the_bound_molecule_e": 0.0, "binding_energy_eV": {"r²SCAN+rVV10": -0.62, "rev-vdW-DF2": -0.55, "optB88-vdW": -0.78, "HSE06-D3(BJ)": -0.7, "ωB97M-V": -0.64, "spread": "0.23 eV (37%)"}, "vibrations": "calculated", "desorption": {"log10_prefactor_per_second_at_250_C": 17.4, "log10_rate_constant_per_second": {"r²SCAN+rVV10": [11.4, 12.6, "at once"], "rev-vdW-DF2": [12.3, "at once", "at once"], "optB88-vdW": [9.5, 12.0], "HSE06-D3(BJ)": [10.5, 11.8, 12.7], "ωB97M-V": [11.2, 12.4, "at once"]}}}, "fastest_reaction_by_r²SCAN+rVV10_at_250_C": {"equation": "O–H* + Ru(tmm)(CO)₃ → O–Ru(CO)₃(tmm·H)*", "doubts": ["Some of these results are doubtful; see the notes after them."], "sort": "addition of the face's O–H to its tmm ligand and its Ru", "lengths_at_its_top_Å": {"O–H, parting": 0.99, "H–C, forming": 1.87, "Ru–O, forming": 2.7}, "bader_charge_of_the_gas's_atoms_at_its_end_e": 0.73, "barrier_eV": {"r²SCAN+rVV10": 1.07, "rev-vdW-DF2": 1.01, "optB88-vdW": 1.0, "HSE06-D3(BJ)": 1.14, "ωB97M-V": 1.27, "spread": "0.27 eV (25%)"}, "top_eV": {"r²SCAN+rVV10": 0.46, "rev-vdW-DF2": 0.47, "optB88-vdW": 0.22, "HSE06-D3(BJ)": 0.44, "ωB97M-V": 0.63, "spread": "0.41 eV (89%)"}, "vibrations": "calculated", "log10_prefactor_per_second_at_250_C": 13.0, "notes_on_the_results": {"doubts": ["By r²SCAN+rVV10 at 250 °C its product mostly falls back, so its rate rests on the assumed further step, and would be higher if that is quicker.", "Its saddle is very loose, or another motion's.", "Its reaction energy is that of a lower form of the product, to which no way was calculated."]}}, "other_reactions": [{"equation": "Ru(tmm)(CO)₃ → Ru(tmm)(CO)₂* + CO"}]}}, "inhibitor_on_the_clean_surfaces": {"oxidised Co": {"cell": "1.40 nm², 120 atoms before the gas, 1×1 k-points and 540 eV", "doubts": ["Some of these results are doubtful; see the notes after them."], "whole_molecule": {"held_by": "1 bond between its Si and the face's O and 2 bonds between its N and the face's Co", "shortest_distances_Å": {"its Si to the face's O": 1.84, "its N to the face's Co": 2.09}, "its_most_stretched_bond": "Si–N, by 9%", "bader_charge_of_the_bound_molecule_e": 0.16, "binding_energy_eV": {"r²SCAN+rVV10": -1.12, "rev-vdW-DF2": -0.71, "optB88-vdW": -0.97, "HSE06-D3(BJ)": -0.97, "spread": "0.41 eV (37%)"}, "vibrations": "calculated", "desorption": {"log10_prefactor_per_second_at_250_C": 21.9, "log10_rate_constant_per_second": {"r²SCAN+rVV10": [9.9, 12.2, "at once"], "rev-vdW-DF2": ["at once", "at once", "at once"], "optB88-vdW": [11.7, "at once", "at once"], "HSE06-D3(BJ)": [11.8, "at once", "at once"]}}}, "fastest_reaction_by_r²SCAN+rVV10_at_250_C": {"equation": "SiMe₂(NMe₂)₂ → SiMe₂(NMe₂)* + NMe₂*", "doubts": ["Some of these results are doubtful; see the notes after them."], "sort": "scission of its Si–NMe₂ bond", "lengths_at_its_top_Å": {"Si–N, parting": 2.44, "Si–O, forming": 1.76, "N–Co, forming": 2.02}, "bader_charge_of_the_gas's_atoms_at_its_end_e": 0.26, "barrier_eV": {"r²SCAN+rVV10": 0.86, "rev-vdW-DF2": 0.69, "optB88-vdW": 0.71, "HSE06-D3(BJ)": 0.82, "spread": "0.17 eV (20%)"}, "top_eV": {"r²SCAN+rVV10": -0.26, "rev-vdW-DF2": -0.02, "optB88-vdW": -0.26, "HSE06-D3(BJ)": -0.15, "spread": "0.24 eV (92%)"}, "reaction_energy_eV": {"r²SCAN+rVV10": -1.38, "rev-vdW-DF2": -1.21, "optB88-vdW": -1.44, "HSE06-D3(BJ)": -1.19, "spread": "0.25 eV (18%)"}, "vibrations": "calculated", "log10_prefactor_per_second_at_250_C": 14.8, "notes_on_the_results": {"doubts": ["By r²SCAN+rVV10 at 250 °C its product mostly falls back, so its rate rests on the assumed further step, and would be higher if that is quicker."]}}, "log10_rate_of_the_fastest_reaction_per_site_per_second": {"r²SCAN+rVV10": [0.4, -0.8, -2.8], "rev-vdW-DF2": [-2.5, -2.6, -3.3], "optB88-vdW": [0.4, -0.4, -1.4], "HSE06-D3(BJ)": [-0.9, -2.5]}, "other_reactions": [{"equation": "O–H* + SiMe₂(NMe₂)₂ → O–SiMe₂(NMe₂)* + HNMe₂", "doubts": ["Some of these results are doubtful; see the notes after them."], "r²SCAN+rVV10": {"reaction_energy_with_the_by_product_in_the_gas_eV": -1.21}, "notes_on_the_results": {"doubts": ["Another proposed path, which might be lower, came to nothing in DFT.", "A path with a saddle 0.90 eV lower was passed over, for its poorer product or its other stages."]}}], "notes_on_the_results": {"doubts": ["The face has rearranged under the bound molecule, in that 2 of its Co–O bonds parted. The binding includes that, and no barrier to it was searched for."]}}, "SiOCH": {"cell": "1.45 nm², 109 atoms before the gas, 1×1 k-points and 540 eV", "whole_molecule": {"held_by": "1 hydrogen bond between its N and the face's H", "shortest_distances_Å": {"its N to the face's H": 1.6}, "bader_charge_of_the_bound_molecule_e": 0.1, "binding_energy_eV": {"r²SCAN+rVV10": -0.92, "rev-vdW-DF2": -0.86, "optB88-vdW": -1.1, "HSE06-D3(BJ)": -0.95, "ωB97M-V": -0.9, "spread": "0.24 eV (26%)"}, "vibrations": "calculated", "desorption": {"log10_prefactor_per_second_at_250_C": 18.3, "log10_rate_constant_per_second": {"r²SCAN+rVV10": [8.5, 10.4, 11.6], "rev-vdW-DF2": [9.1, 10.8, 12.0], "optB88-vdW": [6.3, 8.6, 10.1], "HSE06-D3(BJ)": [8.0, 11.3], "ωB97M-V": [8.6, 10.5, 11.7]}}}, "fastest_reaction_by_r²SCAN+rVV10_at_250_C": {"equation": "O–H* + SiMe₂(NMe₂)₂ → O–SiMe₂(NMe₂)* + HNMe₂", "sort": "exchange of its NMe₂ with the face's O–H", "lengths_at_its_top_Å": {"O–H, parting": 1.72, "H–N, forming": 1.04, "Si–O, forming": 2.26}, "barrier_eV": {"r²SCAN+rVV10": 0.56, "rev-vdW-DF2": 0.56, "optB88-vdW": 0.52, "HSE06-D3(BJ)": 0.6, "ωB97M-V": 0.48, "spread": "0.12 eV (21%)"}, "top_eV": {"r²SCAN+rVV10": -0.36, "rev-vdW-DF2": -0.31, "optB88-vdW": -0.58, "HSE06-D3(BJ)": -0.35, "ωB97M-V": -0.42, "spread": "0.27 eV (75%)"}, "reaction_energy_with_the_by_product_in_the_gas_eV": {"r²SCAN+rVV10": -1.1, "rev-vdW-DF2": -1.01, "optB88-vdW": -1.2, "HSE06-D3(BJ)": -1.18, "ωB97M-V": -1.14, "spread": "0.19 eV (17%)"}, "desorption_barrier_of_the_by_product_eV": {"r²SCAN+rVV10": 0.42, "rev-vdW-DF2": 0.39, "optB88-vdW": 0.57, "HSE06-D3(BJ)": 0.47, "ωB97M-V": 0.46, "spread": "0.18 eV (43%)"}, "vibrations": "calculated", "log10_prefactor_per_second_at_250_C": 11.1}, "log10_rate_of_the_fastest_reaction_per_site_per_second": {"r²SCAN+rVV10": [0.3, -0.2, -0.5], "rev-vdW-DF2": [-0.3, -0.6, -0.9], "optB88-vdW": [2.9, 2.0, 1.3], "HSE06-D3(BJ)": [0.3, -0.2, -0.5], "ωB97M-V": [1.1, 0.5, 0.1], "spread": [3.2, 2.6, 2.2]}}}, "inhibitor_layers": {"oxidised Co": {"form": "a layer of SiC₄H₁₂N from SiMe₂(NMe₂)₂, held by Si–O bonds, in place of some of the face's H (SiMe₂(NMe₂)₂ + H* → SiC₄H₁₂N* + C₂H₇N)", "molecules_in_the_cell": 4, "molecules_per_nm2": 2.8, "bonds_to_the_face": {"Si–O": {"for_each_molecule": 1.0, "mean_Å": 1.62}}, "hydrogen_bonds": {"the face's O–H to its N": {"for_each_molecule": 1.0, "mean_Å": 1.97}}, "share_of_the_face_hidden_from_above": 0.99, "widest_opening_from_above_Å": 0.4, "widest_opening_with_one_missing_Å": 3.9, "face's_protons_left_in_the_cell": {"O–H": 4}, "energy_of_adding_the_first_eV": {"r²SCAN+rVV10": -1.21, "rev-vdW-DF2": -1.02, "optB88-vdW": -1.2, "HSE06-D3(BJ)": -1.22, "spread": "0.20 eV (17%)"}, "loss_by_heat": {"equation": "C₄H₁₂NOSi* + H* → C₄H₁₃NOSi", "doubts": ["Some of these results are doubtful; see the notes after them."], "top_eV": {"r²SCAN+rVV10": 1.77, "rev-vdW-DF2": 1.21, "optB88-vdW": 1.3, "HSE06-D3(BJ)": 2.01, "spread": "0.80 eV (45%)"}, "reaction_energy_with_the_by_product_in_the_gas_eV": {"r²SCAN+rVV10": 2.45, "rev-vdW-DF2": 1.44, "optB88-vdW": 1.91, "HSE06-D3(BJ)": 2.67, "spread": "1.23 eV (50%)"}, "vibrations": "calculated", "log10_rate_per_molecule_per_second": {"r²SCAN+rVV10": [-8.0, -3.1, -0.3], "rev-vdW-DF2": [-0.3, 2.4, 4.3], "optB88-vdW": [-1.8, 1.5, 3.6], "HSE06-D3(BJ)": [-10.7, -5.4, -2.2], "spread": [10.4, 7.8, 6.5]}, "notes_on_the_results": {"doubts": ["Its saddle is very loose, or another motion's."]}}, "loss_by_H₂": {"equation": "C₄H₁₂NOSi* + H₂ → C₄H₁₃NOSi + H*", "top_eV": {"r²SCAN+rVV10": 0.71, "rev-vdW-DF2": 0.54, "optB88-vdW": 0.62, "HSE06-D3(BJ)": 0.74, "spread": "0.20 eV (28%)"}, "note": "In r²SCAN+rVV10 its top is crossed far faster than this, and the rate is set by the escape of what leaves.", "reaction_energy_with_the_by_product_adsorbed_eV": {"r²SCAN+rVV10": 0.66, "rev-vdW-DF2": 0.44, "optB88-vdW": 0.52, "HSE06-D3(BJ)": 0.66, "spread": "0.22 eV (33%)"}, "reaction_energy_with_the_by_product_in_the_gas_eV": {"r²SCAN+rVV10": 1.69, "rev-vdW-DF2": 0.94, "optB88-vdW": 1.39, "HSE06-D3(BJ)": 1.73, "spread": "0.79 eV (47%)"}, "vibrations": "calculated", "log10_rate_per_molecule_per_second": {"r²SCAN+rVV10": [-9.5, -3.0], "rev-vdW-DF2": [-3.0, -1.7, -0.8], "optB88-vdW": [-5.9, -2.9, -1.5], "HSE06-D3(BJ)": [-6.0, -3.3]}}, "notes_on_the_results": {"doubts": ["The direct exchange is slow. This form is taken to come instead from the faster scission of the Si–N bond, whose amide then takes a proton of the face's and leaves as the amine, by steps whose barriers weren't calculated."]}}, "SiOCH": {"form": "a layer of SiC₄H₁₂N from SiMe₂(NMe₂)₂, held by Si–O bonds, in place of some of the face's H (SiMe₂(NMe₂)₂ + H* → SiC₄H₁₂N* + C₂H₇N)", "doubts": ["Some of these results are doubtful; see the notes after them."], "molecules_in_the_cell": 1, "molecules_per_nm2": 0.7, "height_Å": 3.2, "bonds_to_the_face": {"Si–O": {"for_each_molecule": 1.0, "mean_Å": 1.64}}, "share_of_the_face_hidden_from_above": 0.26, "widest_opening_from_above_Å": 9.1, "face's_protons_left_in_the_cell": {"O–H": 1}, "energy_of_adding_the_first_eV": {"r²SCAN+rVV10": -1.12, "rev-vdW-DF2": -1.04, "optB88-vdW": -1.25, "HSE06-D3(BJ)": -1.21, "ωB97M-V": -1.17, "spread": "0.21 eV (19%)"}, "loss_by_H₂": {"equation": "C₄H₁₂NSi* + H₂ → C₄H₁₃NSi + H*", "top_eV": {"r²SCAN+rVV10": 2.5, "rev-vdW-DF2": 2.39, "optB88-vdW": 2.48, "HSE06-D3(BJ)": 2.52, "ωB97M-V": 2.64, "spread": "0.25 eV (10%)"}, "reaction_energy_with_the_by_product_in_the_gas_eV": {"r²SCAN+rVV10": 1.63, "rev-vdW-DF2": 1.53, "optB88-vdW": 1.8, "HSE06-D3(BJ)": 1.63, "ωB97M-V": 1.66, "spread": "0.27 eV (17%)"}, "vibrations": "calculated", "log10_rate_per_molecule_per_second": {"r²SCAN+rVV10": [-27.3, -21.5, -17.5], "rev-vdW-DF2": [-25.9, -20.4, -16.6], "optB88-vdW": [-27.0, -21.2, -17.3], "HSE06-D3(BJ)": [-27.5, -21.6, -17.6], "ωB97M-V": [-28.9, -22.8, -18.6], "spread": [3.0, 2.4, 2.0]}}, "notes_on_the_results": {"doubts": ["The layer that we call full hides 26% of the face, not counting the face's own groups, and has an opening 9.1 Å wide. One more molecule can be added, and only our criterion on its energy stops the layer there."]}}}, "precursor_on_a_full_layer": {"oxidised Co": {"cell": "1.40 nm², with 188 atoms in the slab and its layer, 1×1 k-points and a cutoff of 540 eV", "whole_molecule": {"held_by": "no bond or hydrogen bond, going by distances", "shortest_distances_Å": {"its C to an inhibitor's H": 2.73}, "height_of_its_Ru_above_the_undisturbed_layer's_highest_heavy_atom_Å": 3.1, "bader_charge_of_the_bound_molecule_e": -0.02, "binding_energy_eV": {"r²SCAN+rVV10": -0.44, "rev-vdW-DF2": -0.36, "optB88-vdW": -0.55, "HSE06-D3(BJ)": -0.43, "spread": "0.19 eV (43%)"}, "vibrations": "estimated", "desorption": {"log10_rate_constant_per_second": {"r²SCAN+rVV10": ["at once", "at once", "at once"], "rev-vdW-DF2": ["at once", "at once", "at once"], "optB88-vdW": [12.3, "at once", "at once"], "HSE06-D3(BJ)": ["at once", "at once", "at once"]}}}, "fastest_reaction_by_r²SCAN+rVV10_at_250_C": {"equation": "[C₄H₁₂NSi]* + Ru(tmm)(CO)₃ → [C₄H₁₂NSi]Ru(tmm)(CO)₂* + CO, where the inhibitor's group is in square brackets", "doubts": ["Its by-product was started where a simple model of dispersion holds it well, so it may bind more strongly elsewhere on the surface.", "Some of these results are doubtful; see the notes after them."], "sort": "an attack at a lone pair of the inhibitor's N", "lengths_at_its_top_Å": {"Ru–C, parting": 2.68, "Ru–N, forming": 2.96}, "barrier_eV": {"r²SCAN+rVV10": 2.28, "rev-vdW-DF2": 2.18, "optB88-vdW": 2.11, "HSE06-D3(BJ)": 2.36, "spread": "0.25 eV (11%)"}, "reaction_energy_with_the_by_product_in_the_gas_eV": {"r²SCAN+rVV10": 1.38, "rev-vdW-DF2": 1.34, "optB88-vdW": 1.15, "HSE06-D3(BJ)": 1.4, "spread": "0.25 eV (18%)"}, "desorption_barrier_of_the_by_product_eV": {"r²SCAN+rVV10": 0.15, "rev-vdW-DF2": 0.12, "optB88-vdW": 0.19, "HSE06-D3(BJ)": 0.15, "spread": "0.07 eV (47%)"}, "vibrations": "estimated", "log10_prefactor_per_second_at_250_C": 13.0, "notes_on_the_results": {"doubts": ["Its saddle wasn't followed down to the reactants and the products."]}}, "log10_rate_of_the_fastest_reaction_per_site_per_second": {"r²SCAN+rVV10": [-23.3, -19.0, -16.0], "rev-vdW-DF2": [-23.2, -18.9, -15.9], "optB88-vdW": [-20.0, -16.3], "HSE06-D3(BJ)": [-24.4, -19.9, -16.8]}}, "SiOCH": {"cell": "1.45 nm², with 126 atoms in the slab and its layer, 1×1 k-points and a cutoff of 540 eV", "whole_molecule": {"held_by": "no bond or hydrogen bond, going by distances", "shortest_distances_Å": {"its H to the face's Si": 2.91}, "height_of_its_Ru_above_the_undisturbed_layer's_highest_heavy_atom_Å": -0.1, "bader_charge_of_the_bound_molecule_e": -0.01, "binding_energy_eV": {"r²SCAN+rVV10": -0.59, "rev-vdW-DF2": -0.53, "optB88-vdW": -0.8, "HSE06-D3(BJ)": -0.67, "ωB97M-V": -0.62, "spread": "0.27 eV (46%)"}, "vibrations": "estimated", "desorption": {"log10_prefactor_per_second_at_250_C": 17.6, "log10_rate_constant_per_second": {"r²SCAN+rVV10": [11.8, 13.0, "at once"], "rev-vdW-DF2": [12.5, "at once", "at once"], "optB88-vdW": [9.3, 10.9, 12.0], "HSE06-D3(BJ)": [10.9, 12.2, 13.0], "ωB97M-V": [11.4, 12.6, "at once"], "spread": [3.2, null, null]}}}, "fastest_reaction_by_r²SCAN+rVV10_at_250_C": {"equation": "O–H* + Ru(tmm)(CO)₃ → O–Ru(CO)₃(tmm·H)*", "doubts": ["Some of these results are doubtful; see the notes after them."], "sort": "addition of the face's O–H to its tmm ligand and its Ru", "lengths_at_its_top_Å": {"O–H, parting": 1.13, "H–C, forming": 1.52, "Ru–O, forming": 2.19}, "barrier_eV": {"r²SCAN+rVV10": 1.3, "rev-vdW-DF2": 1.31, "optB88-vdW": 1.26, "HSE06-D3(BJ)": 1.44, "ωB97M-V": 1.46, "spread": "0.20 eV (15%)"}, "reaction_energy_eV": {"rev-vdW-DF2": 0.0, "optB88-vdW": -0.39, "HSE06-D3(BJ)": -0.1, "ωB97M-V": -0.26}, "vibrations": "estimated", "log10_prefactor_per_second_at_250_C": 12.4, "notes_on_the_results": {"doubts": ["By r²SCAN+rVV10 at 250 °C its product mostly falls back, so its rate rests on the assumed further step, and would be higher if that is quicker.", "Its saddle wasn't followed down to the reactants and the products.", "Its product is a lower form that another search met, perhaps at another place, and no path to that form was searched."]}}, "log10_rate_of_the_fastest_reaction_per_site_per_second": {"rev-vdW-DF2": [-14.9, -14.7, -12.6], "optB88-vdW": [-10.2, -10.9, -10.5], "HSE06-D3(BJ)": [-12.5], "ωB97M-V": [-11.9, -12.2]}, "other_reactions": [{"equation": "[C₄H₁₂NSi]* + Ru(tmm)(CO)₃ → [C₄H₁₂NSi]Ru(tmm)(CO)₂* + CO, where the inhibitor's group is in square brackets", "doubts": ["Some of these results are doubtful; see the notes after them."], "r²SCAN+rVV10": {"reaction_energy_with_the_by_product_in_the_gas_eV": 0.77}, "notes_on_the_results": {"doubts": ["Its saddle wasn't followed down to the reactants and the products."]}}]}}, "precursor_on_a_layer_with_one_molecule_missing": {"oxidised Co": {"cell": "1.40 nm², with 171 atoms in the slab and its layer, 1×1 k-points and a cutoff of 540 eV", "whole_molecule": {"held_by": "no bond or hydrogen bond, going by distances", "shortest_distances_Å": {"its O to the face's Co": 3.06}, "height_of_its_Ru_above_the_undisturbed_layer's_highest_heavy_atom_Å": 0.0, "bader_charge_of_the_bound_molecule_e": -0.06, "binding_energy_eV": {"r²SCAN+rVV10": -0.69, "rev-vdW-DF2": -0.4, "optB88-vdW": -0.76, "HSE06-D3(BJ)": -0.63, "spread": "0.36 eV (52%)"}, "vibrations": "estimated", "desorption": {"log10_prefactor_per_second_at_250_C": 17.6, "log10_rate_constant_per_second": {"r²SCAN+rVV10": [10.7, 12.0, 12.9], "rev-vdW-DF2": ["at once", "at once", "at once"], "optB88-vdW": [9.8, 11.3, 12.3], "HSE06-D3(BJ)": [11.4, 12.6, "at once"]}}}, "fastest_reaction_by_r²SCAN+rVV10_at_250_C": {"doubts": ["Some of these results are doubtful; see the notes after them."], "sort": "addition of the face's O–H to its tmm ligand and its Ru", "lengths_at_its_top_Å": {"O–H, parting": 2.17, "Ru–O, forming": 2.18}, "reaction_energy_eV": {"r²SCAN+rVV10": -0.76, "rev-vdW-DF2": -0.36, "optB88-vdW": -0.71, "HSE06-D3(BJ)": -0.64, "spread": "0.40 eV (53%)"}, "vibrations": "estimated", "log10_prefactor_per_second_at_250_C": 11.5, "notes_on_the_results": {"doubts": ["A constrained structure stands in for its transition state, so its rate is rough. By r²SCAN+rVV10 at 250 °C its product mostly falls back, so its rate rests on the assumed further step, and would be higher if that is quicker.", "Its top is a structure with its reacting bonds held near the proposed lengths, since DFT's own scan from there met no smooth crest (a tenth of such scans rose by over 0.2 eV and then fell).", "A bond is held shorter in its top than in its product, which may raise that top.", "Other bonds changed too, or an inhibitor was pushed up, and the energies include that."]}}, "log10_rate_of_the_fastest_reaction_per_site_per_second": {"r²SCAN+rVV10": [-6.6, -8.1, -9.1], "rev-vdW-DF2": [-11.3, -12.0, -11.1], "optB88-vdW": [-7.1, -8.6, -9.2], "HSE06-D3(BJ)": [-8.0, -9.2, -10.1], "spread": [4.7, 3.9, 2.0]}, "other_reactions": [{"equation": "Ru(tmm)(CO)₃ → Ru(tmm)(CO)₂* + CO", "doubts": ["Its by-product was started where a simple model of dispersion holds it well, so it may bind more strongly elsewhere on the surface."], "r²SCAN+rVV10": {"reaction_energy_with_the_by_product_in_the_gas_eV": 0.98}}, {"equation": "Ru(tmm)(CO)₃ → C₇H₅O₃Ru* + H*, by C–H scission, and then H₂O leaves to the gas", "doubts": ["Some of these results are doubtful; see the notes after them."], "r²SCAN+rVV10": {"reaction_energy_with_the_by_product_in_the_gas_eV": 1.4}, "notes_on_the_results": {"doubts": ["Other bonds changed too, or an inhibitor was pushed up, and the energies include that."]}}, {"equation": "[C₄H₁₂NSi]* + Ru(tmm)(CO)₃ → [C₄H₁₂NSi]Ru(tmm)(CO)₂* + CO, where the inhibitor's group is in square brackets", "doubts": ["Its by-product was started where a simple model of dispersion holds it well, so it may bind more strongly elsewhere on the surface.", "Some of these results are doubtful; see the notes after them."], "r²SCAN+rVV10": {"reaction_energy_with_the_by_product_in_the_gas_eV": 0.92}, "notes_on_the_results": {"doubts": ["Its saddle wasn't followed down to the reactants and the products."]}}]}, "SiOCH": "The cell holds one molecule, so this is the clean surface."}, "comparison": {"about": "These are calculated steps on ideal slabs, and no forecast of whether or where a film grows, even where the methods agree. A rule that we built on such steps called 22 of 50 published cases of selective deposition rightly (44%), where always saying “no selectivity” gets 25. What follows comes from the same states as the rates above. The precursor's uptake is how often an empty site gains it for at least a second. Where the bound molecule stays that long, every collision is assumed to count, less any that a calculated saddle before that state turns back. Otherwise it's the collisions times the chance of its likeliest reaction that leaves its central atom there. It has a range where a product can fall back or carry that atom off, or where the whole molecule, if it ignored its neighbours, would fill most sites but leaves within a second, as the further step that uses that state up takes a second or no time. Where r²SCAN+rVV10 has a by-product leave within that second, its calculated exit is the further step, and gives no range. By our own criterion the inhibitor stays where a lone molecule takes the layer's form within 100 s at 100 Pa, and then can't return to the gas within a second. A form that loses an H to a metal, or an acidic one to a bare metallic nitride's N or a metal's adsorbed O (whose hop to the metal is assumed), stays instead unless it's over 0.2 eV uphill in free energy, with that H adsorbed or gone as H₂ at 0.1 Pa, and always where we lack the H's energy. The layer is then taken to be complete, unless heat removes one of its molecules, or takes one over the top of a scission on a metal (other than a β hydrogen's), within a second, which may only thin it, and the precursor then has no rate. Nor has it where a form that wouldn't last crosses such a top, or loses one of two fragments other than H, sooner than it returns to the gas. Otherwise, where no form stays the surface is taken to be clean, though a few molecules may still break there, and where only another form does, whose layer wasn't calculated, the precursor has no rate. A layer is full by our own cut-off on what a further molecule gains, and a missing molecule's site is as it was before the inhibitor came. Further bonds, cross-links and reactions of a molecule's leftover ligands are left out, and only a few sorts of loss were searched. A form that has given off a by-product is assumed not to return, though on a hydroxylated oxide it might, by taking a neighbouring OH's proton.", "the_inhibitor's_fate": {"oxidised Co": {"r²SCAN+rVV10": ["stays", "stays", "stays"], "rev-vdW-DF2": ["reacts too slowly to stay", "reacts too slowly to stay", "reacts too slowly to stay"], "optB88-vdW": ["stays", "thins or decomposes", "thins or decomposes"], "HSE06-D3(BJ)": ["stays", "stays", "stays"]}, "SiOCH": {"note": "These leave out its decomposition, which has no calculated rate.", "r²SCAN+rVV10": ["stays", "stays", "stays"], "rev-vdW-DF2": ["stays", "stays", "stays"], "optB88-vdW": ["stays", "stays", "stays"], "HSE06-D3(BJ)": ["stays", "stays", "stays"], "ωB97M-V": ["stays", "stays", "stays"]}}, "log10_of_the_precursor's_uptake_on_oxidised Co_over_that_on_SiOCH": {"without the inhibitor": {"r²SCAN+rVV10": ["-0.6 to 3.0", "-1.3 to 3.0", "-1.0 to 4.5"], "rev-vdW-DF2": ["-0.9 to 0.3", "-0.1 to 1.8", "0.5 to 4.2"], "optB88-vdW": ["-2.8 to 0.7", "-1.6 to 1.8", "-0.8 to 3.6"], "HSE06-D3(BJ)": ["-3.9 to 0.8", "-1.9 to 1.2", "-1.6 to 3.1"], "spread": [3.3, 1.8, 2.1]}}, "at_250_C": {"the inhibitor": "By r²SCAN+rVV10, on oxidised Co the inhibitor stays, and on SiOCH it stays. On oxidised Co the layer is taken to form by a scission of Si–N and then the amine's leaving, whose barriers weren't all calculated. On oxidised Co each of its molecules keeps a reactive group on its Si, whose further reactions are left out. On SiOCH one more molecule would still lower the free energy, by about 0.5 eV, so a real layer may be denser, and may block better. On SiOCH the layer that we call full hides only 26% of the face, not counting any groups of the face's own. On SiOCH each of its molecules keeps a reactive group on its Si, whose further reactions are left out. On SiOCH no rate is given for the layer's loss by heat. By rev-vdW-DF2, on oxidised Co it reacts too slowly to stay. By optB88-vdW, on oxidised Co it thins or decomposes.", "without the inhibitor": "By r²SCAN+rVV10, on oxidised Co the precursor is taken up by reacting (Ru(tmm)(CO)₃ → C₇H₅O₃Ru* + H*, by C–H scission, and then H₂O leaves to the gas, taking the face's OH with it), at about 10^-7 s⁻¹, or at about 10^-3 s⁻¹ if the product of another path (O–H* + Ru(tmm)(CO)₃ → O–Ru(CO)₃(tmm·H)*), which can fall back, is used up at once. On oxidised Co part of that reaction's way has no calculated top, so the rate may be too high. On oxidised Co that reaction may have an easier way than the one that is given, so the rate may be too low. On SiOCH the precursor is taken up by reacting (O–H* + Ru(tmm)(CO)₃ → O–Ru(CO)₃(tmm·H)*), at about 10^-6 s⁻¹. On SiOCH that reaction may have an easier way than the one that is given, so the rate may be too low. Its calculated uptake is left undecided between the two by all 4 methods. It's under 10^-4 s⁻¹ on both by rev-vdW-DF2 and HSE06-D3(BJ)."}}}